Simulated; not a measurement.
{"property": "migration barrier, by several methods", "host": "CdTe", "host_structure": "zinc-blende", "defect": "interstitial N", "charge": 0, "unpaired_electrons": 1, "definition": "The highest point of the lowest path that was found on which the guest can travel without end in at least one direction, counted from the defect's lowest form (a form is a relaxed local minimum), at a fixed charge and spin. As for diffusion in equilibrium, the path needn't pass through that form, though a guest that starts there has to get out of it first. The guest may take a host atom's site while that atom stays beside it (within 3.3 Å for the lowest form, unless the path has a lower one, and about 4.7 Å on the way, or 0.3 Å more in the larger cell). It leaves out the energy to form the defect, and any trapping at others. That path is r²SCAN's, for travel in all three dimensions. A rough first look in r²SCAN tried the charges +3, +1, 0 and −1. This one was taken as the lowest of those over part of the gap. It needn't be the stable one at a given Fermi level.", "in_every_method": "The structures are r²SCAN's, in fixed supercells on the host's r²SCAN lattice, and the other methods' values are at those. A method shares the doubts of those that it builds on. There is no zero-point, thermal or spin–orbit term, and the two functionals have no added dispersion term. The number of unpaired electrons is held.", "check_against_measurements": "Only the two functionals were set against measurements of anything like this defect. The search can miss a lower form or path, which no later method would mend, and a measured barrier can include trapping or be along a harder direction.", "methods": [{"method": "r²SCAN", "program": "dft", "how": "Plane-wave PAW DFT, on the host's r²SCAN lattice, with the supercell fixed and all atoms free. Forms were relaxed from many starts and joined by climbing-image elastic bands, in r²SCAN at 420 eV, in 64 sites with 2×2×2 k-points. The search then went on from its low forms and hops in 128 sites with one mean-value k-point. In all it took 75 relaxations and 43 bands in r²SCAN. r²SCAN's barrier is from single points on the deciding structures, at 520 eV with 2×2×2 k-points. Those runs were made earlier, and aren't among the times below.", "known_error": "It missed 10 loosely measured barriers of interstitials, most in nitrides, by 0.43 eV on average (at worst 1.15 too low).", "doubts": ["Some of these results are doubtful; see the notes after them."], "barrier_eV": 0.88, "notes_on_the_results": {"doubts": ["The search reached its limit of time before it had tried every likely hop, so a lower path is likelier than usual."]}}, {"method": "HSE06", "program": "dft", "how": "r²SCAN's value, plus the change from r²SCAN to HSE06 in self-consistent single points, in 64 sites at 520 eV with 2×2×2 k-points.", "known_error": "With its own structures it did about as well as r²SCAN on those.", "barrier_eV": 0.96}, {"method": "RPA+ on r²SCAN's orbitals", "program": "dft", "how": "r²SCAN's value, plus the change from r²SCAN to exact exchange with random-phase correlation and a local short-range correction, evaluated once on r²SCAN's orbitals. That is for the whole cell of 64 sites at 500 eV, without the cores' correlation, at the one k-point (½, ½, 0).", "known_error": "It wasn't checked on this sort of defect, and was no nearer than r²SCAN to other guests' measured barriers. Another k-point moved its change by up to 0.24 eV in a test with a small gap, and by 0.03 or less in four others.", "barrier_eV": 0.92, "each_run_with_its_scf": ["93.4 minutes on 60 vCPUs, with 56 GiB", "112.6 minutes on 60 vCPUs, with 56 GiB"]}, {"method": "RPA+ on HSE06's orbitals", "program": "dft", "how": "HSE06's value, plus the change from HSE06 to exact exchange with random-phase correlation and a local short-range correction, evaluated once on HSE06's orbitals. That is for the whole cell of 64 sites at 500 eV, without the cores' correlation, at the one k-point (½, ½, 0).", "known_error": "It wasn't checked on this sort of defect, and was no nearer than r²SCAN to other guests' measured barriers. Other k-points moved its change by up to 0.05 eV in five hops in Si and Ge.", "barrier_eV": 0.92, "each_run_with_its_scf": ["141.1 minutes on 60 vCPUs, with 70 GiB", "204.8 minutes on 60 vCPUs, with 70 GiB"]}, {"method": "CCSD(T) embedded in RPA+", "program": "dft", "how": "The value in RPA+ on HSE06's orbitals, plus the change when coupled cluster with singles, doubles and perturbative triples replaces it for a region around the defect, in the same cell and at the same k-point. It keeps about 8 to 11 virtual natural orbitals for each occupied one, with an MP2 correction for more. The rest of the crystal stays in RPA+.", "known_error": "It wasn't checked on this sort of defect, and was no nearer than r²SCAN to other guests' measured barriers. A larger region or more virtual orbitals moved it by up to 0.03 eV in five simple closed-shell hops.", "why_null": "It wasn't run, since a region of whole shells, with all the nearest neighbours of the atoms that change, would have over about 33 occupied orbitals, the limit that was set for these machines' memory.", "barrier_eV": null}], "structures": {"about": "r²SCAN's places in the smaller cell, in Å, of the atoms near the change, at the minimum and then at the saddle, where like atoms are paired by nearness. The saddle needn't lie beside the minimum, so the arrows needn't show a single hop, and an atom's periodic image may be nearer to the guest than the place that is shown.", "unit_cell_ang": [[6.557, 0.0, 0.0], [0.0, 6.557, 0.0], [0.0, 0.0, 6.557]], "supercell_ang": [[0.0, 0.0, 13.115], [13.115, 0.0, 0.0], [0.0, 13.115, 0.0]], "atoms": ["N 0.00 0.00 0.00 → 0.16 0.94 1.15", "Cd 1.45 0.90 1.45 → 2.26 0.59 1.49", "Te 0.39 -1.94 0.41 → -0.21 -1.05 0.08", "Cd -1.50 0.59 -1.49 → -1.75 0.50 -1.70", "Te -0.13 2.24 3.31 → -0.21 2.01 3.13", "Te 3.12 -0.96 3.13 → 3.36 -1.19 3.28", "Te 3.31 2.24 -0.13 → 3.57 2.30 -0.22", "Cd -1.91 -3.05 1.66 → -1.76 -2.81 1.65", "Cd 1.67 -3.05 -1.89 → 1.52 -2.68 -1.56"]}, "run_times": ["r²SCAN single point, in the DFT code, 2 runs (65 atoms): 126 to 139 s each on 16 vCPUs (AMD EPYC).", "HSE06 single point, in the DFT code, 2 runs (65 atoms): 995 to 1,506 s each on 16 vCPUs (AMD EPYC).", "RPA+ single point on r²SCAN's orbitals, in the DFT code, 2 runs (65 atoms): 5,606 to 6,759 s each on 60 vCPUs (Intel Xeon).", "RPA+ single point on HSE06's orbitals, in the DFT code, 2 runs (65 atoms): 8,465 to 12,288 s each on 60 vCPUs (Intel Xeon)."]}